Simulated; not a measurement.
{"formula": "SrCaGa2Sn2", "space_group": "P6_3/mmc", "property": "relaxed structure and formation energy", "method": {"name": "r²SCAN", "program": "dft", "known_error": "On alloys and other crystals with few anions or none in our tests, it missed measured formation enthalpies by 0.05 eV per atom and volumes by 1.5% on average. Its competing phases and elements may have used any of our builds. Put on one zero, their energies agreed within 0.13 meV per atom in nine of ten, but about one magnetic run in fifty ended in another state."}, "notes": ["A learned potential took the relaxation's first steps, and DFT finished it. No distortion of lower symmetry was looked for, except any that an order of spins or orbitals brings, so the crystal may be unstable against one.", "The values with spin–orbit coupling rest on a further run, with no atom moved. All the others leave it out.", "The hull is built from a list of measured and predicted phases of these elements, in the same method. Most of those were relaxed by a learned potential and then loosely by DFT, which in a few left the potential's cell as it was.", "The states at the Fermi level are averaged over about 0.1 eV.", "The formation energy is relative to fcc Sr (ferromagnetic in r²SCAN, unlike the real metal; the moments lower that metal by about 8 meV per Sr atom), fcc Ca, α-Ga and grey Sn.", "r²SCAN puts grey tin, the reference for Sn, about 0.1 eV per atom too far below white tin, the metal (against the real difference in Mehl et al., arXiv:2010.07168). So a metal's formation energy can be about 0.1 eV too high for each Sn atom, as our fit to measured intermetallics also finds, with a wide scatter. That changes its energy above the hull only where elemental Sn is a competing phase."], "values": {"formation_energy_eV_per_atom": -0.591, "energy_above_hull_meV_per_atom": 47, "cohesive_energy_eV_per_atom": 3.27, "band_gap_eV": 0.0, "states_at_fermi_level_per_eV_per_atom": 0.24, "unenhanced_sommerfeld_coefficient_mJ_per_K2_per_mol_of_atoms": 0.56, "density_g_per_cm3": 5.14, "volume_Å3_per_atom": 27.15, "magnetic_order": "none", "formation_energy_with_spin_orbit_eV_per_atom": -0.592, "band_gap_with_spin_orbit_eV": 0.0, "states_at_fermi_level_with_spin_orbit_per_eV_per_atom": 0.24, "dimensions_of_bonding": 3, "is_polar": false, "nearest_neighbours_Å": {"Ga–Sn": 2.73, "Sr–Ga": 3.16, "Ca–Sn": 3.29}, "neighbours": {"Sr": "6 Ga at 3.16 Å and 6 Sn at 3.69 Å", "Ca": "6 Sn at 3.29 Å and 6 Ga at 3.86 Å", "Ga": "3 Sn at 2.73 Å, 3 Sr at 3.16 Å, 1 Ga at 3.58 Å and 3 Ca at 3.86 Å", "Sn": "3 Ga at 2.73 Å, 3 Ca at 3.29 Å and 3 Sr at 3.69 Å"}, "lowest_mixture_of_other_formulas": [{"formula": "CaGaSn", "space_group": "P6_3/mmc", "share_of_atoms": 0.5, "formation_energy_eV_per_atom": -0.595, "structure_is_from": "the Materials Project"}, {"formula": "SrGaSn", "space_group": "P6_3/mmc", "share_of_atoms": 0.5, "formation_energy_eV_per_atom": -0.635, "structure_is_from": "the Materials Project"}], "energy_above_that_mixture_meV_per_atom": 24}, "structure": {"cell": {"a": 4.5, "c": 18.576}, "sites": [["Sr", "2b", 0, 0, 0.25], ["Ca", "2a", 0, 0, 0], ["Ga", "4f", "1/3", "2/3", 0.1536], ["Sn", "4f", "1/3", "2/3", 0.6089]], "relaxed_in": "r²SCAN", "before_relaxation": {"source": "a calculated one from the Open Quantum Materials Database", "space_group": "P6_3/mmc", "cell": {"a": 4.568, "c": 18.187}, "sites": [["Sr", "2b", 0, 0, 0.25], ["Ca", "2a", 0, 0, 0], ["Ga", "4f", "1/3", "2/3", 0.1564], ["Sn", "4f", "1/3", "2/3", 0.6086]]}}, "notes_on_the_results": {"notes": ["The crystal lies 47 meV per atom above another structure of this formula, one from OQMD in space group P6_3/mmc too but with its atoms arranged differently. That structure has a formation energy of −0.638 eV per atom and 26.9 Å³ per atom, and is listed with 12 atoms in its primitive cell. On its own mesh of k-points, that structure's gap is zero in r²SCAN.", "No moments survive from a start with parallel spins.", "Its electrons could fill whole bands, but these overlap the next by at least 1.19 eV."]}, "run_times": {"relaxation_and_ground_state": ["The learned potential PET-MAD, first guess at the structure, which DFT may not use (12 atoms): 11 s on 4 vCPUs (AMD EPYC).", "r²SCAN single point, 4 runs (12 atoms): from 17 s (128 k-points, light settings) to 27 s (128 k-points, spin-polarised, light settings) on 4 vCPUs (Intel Xeon), summing to 97 s.", "r²SCAN relaxation (12 atoms, 128 k-points, 5 steps): 11 s on 16 vCPUs (Intel Xeon).", "r²SCAN single point with band energies (12 atoms, 243 k-points, bands at 90 k-points): 24 s on 16 vCPUs (Intel Xeon).", "r²SCAN single point with density of states (12 atoms, 98 k-points, 784-point k-mesh for the density of states): 17 s on 16 vCPUs (Intel Xeon).", "r²SCAN+SOC single point with density of states (12 atoms, 98 k-points, 784-point k-mesh for the density of states): 58 s on 16 vCPUs (Intel Xeon).", "Together these used 37 vCPU-minutes."]}}